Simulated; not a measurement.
{"series": "A free film of rock salt (Fm-3m) MgO with (100) faces, 8 layers of cations thick, in a 2×2 cell, at its crystal's own lattice, with n × (H2O taken up) on each face of the cell", "what_changes": "the number n", "about": "These values are gathered from the members' own records, and the series may have further members that aren't given here. A pair of members is compared in the methods that have both. The methods disagree on it if two put it in opposite orders, each by more than any stated margin, and it's otherwise too close to tell if one is within that margin. Signs are counted likewise. A percentage is null where the mean size is within the margin. Agreement between methods doesn't show that they're right.", "quantities": [{"quantity": "the mean surface energy of its two faces, against free H2O at 0 K, in J/m²", "methods_and_checks": ["Single points, in VASP unless another code is named, on r²SCAN+rVV10 structures that the learned potential PET-MAD searched, at 0 K with static nuclei. One-shot HSE06 is HSE06's energy and levels on r²SCAN+rVV10's orbitals, without self-consistency. r²SCAN+rVV10's adsorption energies of water, with no vibrations, against 10 heats measured on oxides' powders: 39% off on average (our mark is 25%), and 10 are too large in size; the changes between them are 59% off (mark 50%), and 26 of 33 go the right way. This missed our marks. r²SCAN+rVV10's adsorption energies of water and ammonia, with no vibrations, against 6 from thermal desorption off single faces of TiO2 and MgO: 24% off on average (our mark is 25%), and 5 are too large in size; the changes between them are 40% off (mark 50%), and 6 of 6 go the right way. This met our marks. r²SCAN+rVV10's surface energies with water, against 7 measured on powders: 62% off on average (our mark is 25%), and 0 are too large in size; the changes between them are 92% off (mark 50%), and 13 of 17 go the right way. This missed our marks. A search with twice the effort, from another seed, found a lower form, by over 0.02 J/m², in 3 of 34 films with an ending or moved ions that keep their phase. The largest gain was 0.09 J/m², or 8% of their mean surface energy. The records give the forms so found, but a film with no such start may have missed as much."], "members": [{"member": "n = 1", "r²SCAN+rVV10": 0.979, "r²SCAN": 0.835, "PBEsol": 0.733, "LDA": 0.813, "one-shot HSE06": 0.78}, {"member": "n = 2", "r²SCAN+rVV10": 0.536, "r²SCAN": 0.451, "PBEsol": 0.35, "LDA": 0.272, "one-shot HSE06": 0.472}, {"member": "n = 4", "r²SCAN+rVV10": -0.515, "r²SCAN": -0.473, "PBEsol": -0.545, "LDA": -0.98, "one-shot HSE06": -0.274}, {"member": "n = 5", "note": "Some of its molecules are on no cation, and its levels depend on how those are turned, so they aren't compared.", "r²SCAN+rVV10": -1.012, "r²SCAN": -0.92, "PBEsol": -1.082, "LDA": -1.724, "one-shot HSE06": -0.667}], "agreement": {"margin": 0.02, "all methods": {"on_each_member's_sign": {"agree": 4, "disagree": 0}, "on_each_pair's_order": {"agree": 6, "disagree": 0}}, "r²SCAN against r²SCAN+rVV10": {"on_each_member's_sign": {"agree": 4, "disagree": 0}, "on_each_pair's_order": {"agree": 6, "disagree": 0}, "mean_difference": -0.0238, "mean_absolute_difference_as_percent_of_the_mean_size": 11.9, "mean_absolute_difference_in_changes_between_members_as_percent_of_their_mean_size": 11.9}, "PBEsol against r²SCAN+rVV10": {"on_each_member's_sign": {"agree": 4, "disagree": 0}, "on_each_pair's_order": {"agree": 6, "disagree": 0}, "mean_difference": -0.133, "mean_absolute_difference_as_percent_of_the_mean_size": 17.5, "mean_absolute_difference_in_changes_between_members_as_percent_of_their_mean_size": 10.9}, "LDA against r²SCAN+rVV10": {"on_each_member's_sign": {"agree": 4, "disagree": 0}, "on_each_pair's_order": {"agree": 6, "disagree": 0}, "mean_difference": -0.402, "mean_absolute_difference_as_percent_of_the_mean_size": 52.8, "mean_absolute_difference_in_changes_between_members_as_percent_of_their_mean_size": 26.2}, "one-shot HSE06 against r²SCAN+rVV10": {"on_each_member's_sign": {"agree": 4, "disagree": 0}, "on_each_pair's_order": {"agree": 6, "disagree": 0}, "mean_difference": 0.0807, "mean_absolute_difference_as_percent_of_the_mean_size": 27.9, "mean_absolute_difference_in_changes_between_members_as_percent_of_their_mean_size": 27.6}}}, {"quantity": "the film's energy over the compound's usual crystal, against free H2O at 0 K, in meV per cation", "methods_and_checks": ["Single points, in VASP unless another code is named, on r²SCAN+rVV10 structures that the learned potential PET-MAD searched, at 0 K with static nuclei. One-shot HSE06 is HSE06's energy and levels on r²SCAN+rVV10's orbitals, without self-consistency. r²SCAN+rVV10's adsorption energies of water, with no vibrations, against 10 heats measured on oxides' powders: 39% off on average (our mark is 25%), and 10 are too large in size; the changes between them are 59% off (mark 50%), and 26 of 33 go the right way. This missed our marks. r²SCAN+rVV10's adsorption energies of water and ammonia, with no vibrations, against 6 from thermal desorption off single faces of TiO2 and MgO: 24% off on average (our mark is 25%), and 5 are too large in size; the changes between them are 40% off (mark 50%), and 6 of 6 go the right way. This met our marks. r²SCAN+rVV10's surface energies with water, against 7 measured on powders: 62% off on average (our mark is 25%), and 0 are too large in size; the changes between them are 92% off (mark 50%), and 13 of 17 go the right way. This missed our marks. A search with twice the effort, from another seed, found a lower form, by over 0.02 J/m², in 3 of 34 films with an ending or moved ions that keep their phase. The largest gain was 0.09 J/m², or 8% of their mean surface energy. The records give the forms so found, but a film with no such start may have missed as much."], "members": [{"member": "n = 1", "r²SCAN+rVV10": 133.8, "r²SCAN": 114.3, "PBEsol": 100.2, "LDA": 111.3, "one-shot HSE06": 106.6}, {"member": "n = 2", "r²SCAN+rVV10": 73.3, "r²SCAN": 61.6, "PBEsol": 47.8, "LDA": 37.3, "one-shot HSE06": 64.6}, {"member": "n = 4", "r²SCAN+rVV10": -70.4, "r²SCAN": -64.7, "PBEsol": -74.5, "LDA": -134.1, "one-shot HSE06": -37.4}, {"member": "n = 5", "note": "Some of its molecules are on no cation, and its levels depend on how those are turned, so they aren't compared.", "r²SCAN+rVV10": -138.4, "r²SCAN": -125.8, "PBEsol": -148.0, "LDA": -235.8, "one-shot HSE06": -91.2}], "agreement": {"margin": 3.0, "all methods": {"on_each_member's_sign": {"agree": 4, "disagree": 0}, "on_each_pair's_order": {"agree": 6, "disagree": 0}}, "r²SCAN against r²SCAN+rVV10": {"on_each_member's_sign": {"agree": 4, "disagree": 0}, "on_each_pair's_order": {"agree": 6, "disagree": 0}, "mean_difference": -3.22, "mean_absolute_difference_as_percent_of_the_mean_size": 11.9, "mean_absolute_difference_in_changes_between_members_as_percent_of_their_mean_size": 11.8}, "PBEsol against r²SCAN+rVV10": {"on_each_member's_sign": {"agree": 4, "disagree": 0}, "on_each_pair's_order": {"agree": 6, "disagree": 0}, "mean_difference": -18.2, "mean_absolute_difference_as_percent_of_the_mean_size": 17.5, "mean_absolute_difference_in_changes_between_members_as_percent_of_their_mean_size": 10.9}, "LDA against r²SCAN+rVV10": {"on_each_member's_sign": {"agree": 4, "disagree": 0}, "on_each_pair's_order": {"agree": 6, "disagree": 0}, "mean_difference": -54.9, "mean_absolute_difference_as_percent_of_the_mean_size": 52.8, "mean_absolute_difference_in_changes_between_members_as_percent_of_their_mean_size": 26.3}, "one-shot HSE06 against r²SCAN+rVV10": {"on_each_member's_sign": {"agree": 4, "disagree": 0}, "on_each_pair's_order": {"agree": 6, "disagree": 0}, "mean_difference": 11.1, "mean_absolute_difference_as_percent_of_the_mean_size": 27.9, "mean_absolute_difference_in_changes_between_members_as_percent_of_their_mean_size": 27.6}}}, {"quantity": "the film's gap, in eV", "methods_and_checks": ["Single points, in VASP unless another code is named, on r²SCAN+rVV10 structures that the learned potential PET-MAD searched, at 0 K with static nuclei. One-shot HSE06 is HSE06's energy and levels on r²SCAN+rVV10's orbitals, without self-consistency. The crystals' ionisation energies in HSE06, one-shot or self-consistent, against 9 from photoemission on oxides and GaN: 7% off on average (our mark is 10%), and 3 are too large in size; the changes between them are 71% off (mark 50%), and 24 of 27 go the right way. This missed our marks. A search with twice the effort, from another seed, found a lower form, by over 0.02 J/m², in 3 of 34 films with an ending or moved ions that keep their phase. The largest gain was 0.09 J/m², or 8% of their mean surface energy. The records give the forms so found, but a film with no such start may have missed as much. With hydrogen on the faces, the levels depend on which of several nearly tied arrangements is lowest. In 33 of our first 94 watered films with several forms, those within 0.1 eV of each other differed by over 0.5 eV in the vacuum's step, and by up to 1.9 eV, or 30% of an ionisation energy. One-shot gaps are wider than self-consistent ones by 10% in TiO2, 32% in CeO2, and within 5% of them in our other compounds that had both."], "members": [{"member": "n = 1", "r²SCAN+rVV10": 4.14, "one-shot HSE06": 5.0}, {"member": "n = 2", "r²SCAN+rVV10": 4.22, "one-shot HSE06": 5.13}, {"member": "n = 4", "r²SCAN+rVV10": 3.94, "one-shot HSE06": 4.81}, {"member": "n = 5", "note": "Some of its molecules are on no cation, and its levels depend on how those are turned, so they aren't compared."}], "agreement": {"margin": 0.05, "one-shot HSE06 against r²SCAN+rVV10": {"on_each_member's_sign": {"agree": 3, "disagree": 0}, "on_each_pair's_order": {"agree": 3, "disagree": 0}, "mean_difference": 0.88, "mean_absolute_difference_as_percent_of_the_mean_size": 21.5, "mean_absolute_difference_in_changes_between_members_as_percent_of_their_mean_size": 17.9}}}, {"quantity": "the crystal's ionisation energy through the film's faces, as their mean, in eV", "methods_and_checks": ["Single points, in VASP unless another code is named, on r²SCAN+rVV10 structures that the learned potential PET-MAD searched, at 0 K with static nuclei. One-shot HSE06 is HSE06's energy and levels on r²SCAN+rVV10's orbitals, without self-consistency. The crystals' ionisation energies in HSE06, one-shot or self-consistent, against 9 from photoemission on oxides and GaN: 7% off on average (our mark is 10%), and 3 are too large in size; the changes between them are 71% off (mark 50%), and 24 of 27 go the right way. This missed our marks. A search with twice the effort, from another seed, found a lower form, by over 0.02 J/m², in 3 of 34 films with an ending or moved ions that keep their phase. The largest gain was 0.09 J/m², or 8% of their mean surface energy. The records give the forms so found, but a film with no such start may have missed as much. With hydrogen on the faces, the levels depend on which of several nearly tied arrangements is lowest. In 33 of our first 94 watered films with several forms, those within 0.1 eV of each other differed by over 0.5 eV in the vacuum's step, and by up to 1.9 eV, or 30% of an ionisation energy. One-shot gaps are wider than self-consistent ones by 10% in TiO2, 32% in CeO2, and within 5% of them in our other compounds that had both."], "members": [{"member": "n = 1", "r²SCAN+rVV10": 5.55, "one-shot HSE06": 6.33}, {"member": "n = 2", "r²SCAN+rVV10": 5.64, "one-shot HSE06": 6.42}, {"member": "n = 4", "r²SCAN+rVV10": 4.98, "one-shot HSE06": 5.76}, {"member": "n = 5", "note": "Some of its molecules are on no cation, and its levels depend on how those are turned, so they aren't compared."}], "agreement": {"margin": 0.05, "one-shot HSE06 against r²SCAN+rVV10": {"on_each_member's_sign": {"agree": 3, "disagree": 0}, "on_each_pair's_order": {"agree": 3, "disagree": 0}, "mean_difference": 0.78, "mean_absolute_difference_as_percent_of_the_mean_size": 14.5, "mean_absolute_difference_in_changes_between_members_as_percent_of_their_mean_size": 0.0}}}, {"quantity": "the energy of the change from the bare film, against free H2O at 0 K, in eV for each (H2O taken up)", "methods_and_checks": ["Single points, in VASP unless another code is named, on r²SCAN+rVV10 structures that the learned potential PET-MAD searched, at 0 K with static nuclei. One-shot HSE06 is HSE06's energy and levels on r²SCAN+rVV10's orbitals, without self-consistency. r²SCAN+rVV10's adsorption energies of water, with no vibrations, against 10 heats measured on oxides' powders: 39% off on average (our mark is 25%), and 10 are too large in size; the changes between them are 59% off (mark 50%), and 26 of 33 go the right way. This missed our marks. r²SCAN+rVV10's adsorption energies of water and ammonia, with no vibrations, against 6 from thermal desorption off single faces of TiO2 and MgO: 24% off on average (our mark is 25%), and 5 are too large in size; the changes between them are 40% off (mark 50%), and 6 of 6 go the right way. This met our marks. r²SCAN+rVV10's surface energies with water, against 7 measured on powders: 62% off on average (our mark is 25%), and 0 are too large in size; the changes between them are 92% off (mark 50%), and 13 of 17 go the right way. This missed our marks. A search with twice the effort, from another seed, found a lower form, by over 0.02 J/m², in 3 of 34 films with an ending or moved ions that keep their phase. The largest gain was 0.09 J/m², or 8% of their mean surface energy. The records give the forms so found, but a film with no such start may have missed as much."], "members": [{"member": "n = 1", "r²SCAN+rVV10": -0.668, "r²SCAN": -0.572, "PBEsol": -0.587, "LDA": -0.832, "one-shot HSE06": -0.439}, {"member": "n = 2", "r²SCAN+rVV10": -0.818, "r²SCAN": -0.707, "PBEsol": -0.712, "LDA": -1.008, "one-shot HSE06": -0.556}, {"member": "n = 4", "r²SCAN+rVV10": -0.984, "r²SCAN": -0.859, "PBEsol": -0.845, "LDA": -1.189, "one-shot HSE06": -0.686}, {"member": "n = 5", "note": "Some of its molecules are on no cation, and its levels depend on how those are turned, so they aren't compared.", "r²SCAN+rVV10": -1.005, "r²SCAN": -0.883, "PBEsol": -0.911, "LDA": -1.277, "one-shot HSE06": -0.721}], "agreement": {"margin": 0.03, "all methods": {"on_each_member's_sign": {"agree": 4, "disagree": 0}, "on_each_pair's_order": {"agree": 5, "disagree": 0, "too_close_to_tell": 1}}, "r²SCAN against r²SCAN+rVV10": {"on_each_member's_sign": {"agree": 4, "disagree": 0}, "on_each_pair's_order": {"agree": 5, "disagree": 0, "too_close_to_tell": 1}, "mean_difference": 0.113, "mean_absolute_difference_as_percent_of_the_mean_size": 13.1, "mean_absolute_difference_in_changes_between_members_as_percent_of_their_mean_size": 8.3}, "PBEsol against r²SCAN+rVV10": {"on_each_member's_sign": {"agree": 4, "disagree": 0}, "on_each_pair's_order": {"agree": 5, "disagree": 0, "too_close_to_tell": 1}, "mean_difference": 0.105, "mean_absolute_difference_as_percent_of_the_mean_size": 12.1, "mean_absolute_difference_in_changes_between_members_as_percent_of_their_mean_size": 15.8}, "LDA against r²SCAN+rVV10": {"on_each_member's_sign": {"agree": 4, "disagree": 0}, "on_each_pair's_order": {"agree": 5, "disagree": 0, "too_close_to_tell": 1}, "mean_difference": -0.208, "mean_absolute_difference_as_percent_of_the_mean_size": 23.9, "mean_absolute_difference_in_changes_between_members_as_percent_of_their_mean_size": 28.8}, "one-shot HSE06 against r²SCAN+rVV10": {"on_each_member's_sign": {"agree": 4, "disagree": 0}, "on_each_pair's_order": {"agree": 5, "disagree": 0, "too_close_to_tell": 1}, "mean_difference": 0.268, "mean_absolute_difference_as_percent_of_the_mean_size": 30.9, "mean_absolute_difference_in_changes_between_members_as_percent_of_their_mean_size": 19.5}}}, {"quantity": "the mean surface stress, in N/m", "methods_and_checks": ["Single points, in VASP unless another code is named, on r²SCAN+rVV10 structures that the learned potential PET-MAD searched, at 0 K with static nuclei. One-shot HSE06 is HSE06's energy and levels on r²SCAN+rVV10's orbitals, without self-consistency. It hasn't been checked against measurements. A search with twice the effort, from another seed, found a lower form, by over 0.02 J/m², in 3 of 34 films with an ending or moved ions that keep their phase. The largest gain was 0.09 J/m², or 8% of their mean surface energy. The records give the forms so found, but a film with no such start may have missed as much."], "members": [{"member": "n = 1", "r²SCAN+rVV10": 2.96}, {"member": "n = 2", "r²SCAN+rVV10": 2.46}, {"member": "n = 4", "r²SCAN+rVV10": 1.35}, {"member": "n = 5", "note": "Some of its molecules are on no cation, and its levels depend on how those are turned, so they aren't compared.", "r²SCAN+rVV10": 0.83}]}]}